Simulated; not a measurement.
{"formula": "ScCo4Al8", "space_group": "I4/mmm", "property": "electric field gradients and quadrupole couplings", "method": {"name": "r²SCAN", "program": "dft", "known_error": "These runs use the DFT code's usual PAW data, as the ground state did."}, "notes": ["The gradients are for atoms at rest. Vzz is the tensor's principal value of largest size. A coupling is the size of eQVzz/h, for the isotope's tabulated quadrupole moment Q (Stone, IAEA, INDC(NDS)-0833, 2021). A site's number counts its element's sites in the structure's order.", "The remaining notes are on the crystal's structure and ground state.", "r²SCAN puts the magnetic metals Cr, Fe and Co too low in energy beside many of their compounds, so one that has been made can seem unstable, most of all where that element is among its competing phases."], "caution": "Some of these results are doubtful; see the notes after them.", "structure": {"cell": {"a": 8.46, "c": 4.961}, "sites": [["Sc", "2a", 0, 0, 0], ["Co", "8f", 0.25, 0.25, 0.25], ["Al", "8i", 0.3386, 0, 0], ["Al", "8j", 0.28, 0.5, 0]], "relaxed_in": "r²SCAN", "starting_structure": "a calculated one from the Alexandria database"}, "values": {"sites": {"Sc": {"Vzz_1e21_V_per_m2": 1.1, "asymmetry": 0.11, "isotope": "45Sc", "quadrupole_coupling_size_MHz": 5.86, "highest_NQR_line_MHz": 1.26}, "Co": {"Vzz_1e21_V_per_m2": 5.27, "asymmetry": 0.74, "isotope": "59Co", "quadrupole_coupling_size_MHz": 53.6, "highest_NQR_line_MHz": 10.8}, "Al1": {"Vzz_1e21_V_per_m2": -1.9, "asymmetry": 0.58, "isotope": "27Al", "quadrupole_coupling_size_MHz": 6.72, "highest_NQR_line_MHz": 1.9}, "Al2": {"Vzz_1e21_V_per_m2": 2.98, "asymmetry": 0.86, "Vzz_axis": "at right angles to c", "isotope": "27Al", "quadrupole_coupling_size_MHz": 10.5, "highest_NQR_line_MHz": 2.85}}}, "ground_state": {"method": "r²SCAN", "program": "dft", "energy_above_hull_meV_per_atom": 57, "magnetic_order": "antiferromagnetic", "kind_of_order_is_decided_in_this_method": false}, "notes_on_the_results": {"notes": ["At Sc and Co, a coarser mesh of k-points may change the gradient by up to a quarter, or by 0.04 × 10²¹ V/m² where it is small.", "The gradients are those of the magnetic state, whose order, uneven filling of the orbitals or slight distortion can give a site a gradient or an asymmetry that the structure's symmetry forbids. Where it makes a site's atoms differ, the largest is given. Vzz runs from −2.86 to +2.98 at Al2. An NQR line leaves out the hyperfine field of that order, which would split it.", "Where the asymmetry is near 1, Vzz's sign and axis say little.", "The remaining notes are on the crystal's structure and ground state.", "The magnetic order is undecided, since the lowest states are too close to rank with confidence. DFT often gives a metal weak moments that the real one lacks, so this one's may not be real."]}, "run_times": {"this_property": ["r²SCAN single point with electric field gradients (26 atoms, 300 k-points, spin-polarised): 3.8 min on 16 vCPUs (Intel Xeon).", "r²SCAN single point with electric field gradients on a coarser k-mesh as a check (26 atoms, 160 k-points, spin-polarised): 4.4 min on 4 vCPUs (Intel Xeon).", "Together these used 78 vCPU-minutes."]}}